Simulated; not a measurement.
{"material": "amorphous Ge₁₇In₁₇Ga₁₄Te₅₂", "family": "infrared chalcogenide glasses", "design": {"base": "Te", "second": "Ge", "second_percent": 17, "third": "In", "third_percent": 17, "fourth": "Ga", "fourth_percent": 14}, "nominal_atomic_percent": {"Ga": 14.0, "Ge": 17.0, "In": 17.0, "Te": 52.0}, "method": "A learned potential (a NEP) cooled 6 melts of about 100 atoms (starting temperature 1200 K) at 0.7 K/ps, under 0.3 GPa, and another, PET-MAD, annealed them. r²SCAN+rVV10 then relaxed each glass's atoms and volume at 0 K. The melts were cooled under a load, which was chosen to bring six trial glasses near their measured densities. So fast a quench leaves more disorder than a real glass has, and the composition may really crystallise or unmix. The cells were relaxed in r²SCAN+rVV10 at one k-point, without spin, first by VASP and then more tightly by our DFT code, which moved a cell's atoms by up to 0.31 Å. The density, the neighbours, the spectrum and HSE06's levels are our DFT code's, of the cells as it left them. The moduli, the formation energy and any dielectric constant are VASP's, of the cells as VASP had left them. A cell counts as relaxed if no force is over 0.15 eV/Å. A learned potential proposes how the ions follow a strain or a field, and directions in which it slides are pinned. That can leave one cell's modulus a fifth too high. The moduli are Voigt's averages, an upper bound. Neighbours are counted within 0.4 Å of the sum of their covalent radii but not across four-membered rings, and their means are over the atoms. The mean bond length averages each kind of bond's median. The formation energy is from the elements' crystals and molecules, whose runs had their own cutoff and k-meshes, with no correction. The electrons' responses are plain r²SCAN's. The spectrum is our DFT code's, of independent electrons on a 2×2×2 mesh, with the empty bands raised by HSE06's shift. Tauc's line is fitted where α is 100,000 to 400,000 per cm. The index is at 1550 nm, from that spectrum alone. The index leaves out the defects' absorption, below the Tauc gap or under 0.25 eV in r²SCAN. A nearly gapless cell's index can be a fifth from the others'.", "check_against_measurements": {"summary": "Against measurements on chalcogenide films and glasses, this method's mean error, and its root-mean-square error in a change, were: density 3% low and 4% (32 cases, and 1 with no value); Young's modulus 14% low and 20% (32 cases); index 7% high and 11% (18 cases); dielectric constant κ 4% high and 24% (8 cases, and 2 with no value); Tauc gap 22% low and 29% (27 cases). Over amorphous materials of all sorts, they were 1% high and 2% for 50 bond lengths, and 1% high and 13% for 53 coordination numbers. Between like materials the Tauc gap did no better than predicting no change. There were too few cases to judge dielectric constant κ. No formation energy or thermal conductivity was compared. The check didn't have our DFT code's relaxation, spectra and levels, so the errors with those are untested.", "properties": {"density": {"bar": "met", "least_change_taken_as_resolved": "10%"}, "Young's modulus": {"bar": "missed, with an error in a change of 20%, against a bar of 13% and 44% for predicting no change", "least_change_taken_as_resolved": "22%"}, "refractive index": {"bar": "missed, with an error in a change of 11%, against a bar of 3.5% and 22% for predicting no change", "least_change_taken_as_resolved": "13%"}, "mean bond length": {"bar": "missed, with an error in a change of 2.7% among films, against a bar of 2% and 22% for predicting no change", "least_change_taken_as_resolved": "4%"}, "mean coordination number": {"bar": "missed, with an error in a change of 13% (15% among films), against a bar of 10% and 69% for predicting no change", "least_change_taken_as_resolved": "17%"}}, "failed": {"Tauc gap, between like materials": "an error in a change of 29%, against a bar of 9% and 24% for predicting no change"}}, "density_g_per_cm3": {"mean": 5.592, "standard_error": 0.016, "cells": 6}, "youngs_modulus_gpa": null, "refractive_index": null, "tauc_gap_ev": {"mean": 0.54, "standard_error": 0.04, "cells": 6}, "mean_coordination": {"mean": 3.197, "standard_error": 0.033, "cells": 6}, "mean_bond_length_angstrom": {"mean": 2.741, "standard_error": 0.006, "cells": 6}, "formation_energy_ev_per_atom": {"mean": -0.186, "standard_error": 0.002, "cells": 6}, "reuss_lower_bound_on_youngs_modulus_gpa": null, "neighbours": {"Ga": {"Ge": {"number": 0.321, "median_distance_angstrom": 2.472}, "Te": {"number": 3.643, "median_distance_angstrom": 2.65}}, "Ge": {"Ga": {"number": 0.265, "median_distance_angstrom": 2.472}, "Ge": {"number": 0.765, "median_distance_angstrom": 2.557}, "In": {"number": 0.294, "median_distance_angstrom": 2.727}, "Te": {"number": 2.225, "median_distance_angstrom": 2.724}}, "In": {"Ge": {"number": 0.294, "median_distance_angstrom": 2.727}, "In": {"number": 0.059, "median_distance_angstrom": 2.967}, "Te": {"number": 3.186, "median_distance_angstrom": 2.882}}, "Te": {"Ga": {"number": 0.981, "median_distance_angstrom": 2.65}, "Ge": {"number": 0.728, "median_distance_angstrom": 2.724}, "In": {"number": 1.042, "median_distance_angstrom": 2.882}}}, "spectrum": {"note": "Near and below the gap it includes the defect states that so fast a quench leaves. There one cell's transition can dominate, and so coarse a mesh can exaggerate it. Points that those lowest transitions dominate are left out.", "photon_energy_ev": [1.0, 1.5, 2.0, 2.5, 3.0, 3.5], "epsilon_2": [5.484, 7.791, 9.883, 11.844, 13.252, 13.958]}, "each_cells_hse06_gap_between_levels_at_gamma_ev": null, "hse06_shift_of_the_spectrum_ev": 0.256, "each_cells_refractive_index": [null, 4.185, 4.116, 3.989, 3.865, 3.819], "notes_on_the_results": {"why_null": "Values of refractive_index and each_cells_refractive_index that aren't known to be sound are left out. Values of each_cells_hse06_gap_between_levels_at_gamma_ev, youngs_modulus_gpa and reuss_lower_bound_on_youngs_modulus_gpa that aren't known to be sound are left out.", "remarks": ["Cell 1 gave no response to a field. As VASP had left it, its gap in r²SCAN is under 0.25 eV on the spectrum's finer mesh, which is too narrow for a finite field, and its response is left out.", "Cell 2 gave no response to a field. As VASP had left it, its ε∞ was very uneven or far too large, as a level in the gap can make it, and is left out.", "Cell 3 gave no response to a field. As VASP had left it, its gap in r²SCAN is under 0.25 eV, which is too narrow for a finite field.", "HSE06's highest filled and lowest empty levels at Γ may be a defect's.", "HSE06's shift is how much further apart it puts the six levels on each side of the gap, on average, than r²SCAN does.", "Tauc's line is fitted to the cells' mean r²SCAN spectrum of independent electrons, raised by HSE06's shift, where α is 100,000 to 400,000 cm⁻¹.", "The cells that have a spectrum have a mean density of 5.592 g/cm³."]}, "run_times": ["melt and quench on a learned NEP in LAMMPS, and an anneal on PET-MAD-S 1.6, 6 runs (98 to 102 atoms): 704 to 1,398 s each on 4 vCPUs (AMD EPYC, Intel Xeon).", "r²SCAN+rVV10 relaxation in our DFT code, 6 runs (98 to 102 atoms): 60 to 237 s each on 8 vCPUs (AMD EPYC, Intel Xeon).", "r²SCAN optical spectrum and HSE06 levels in our DFT code, 6 runs (98 to 102 atoms): 125 to 314 s each on 16 vCPUs (AMD EPYC, Intel Xeon)."]}